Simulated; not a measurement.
{"formula": "Ba3Zn4Sn4", "space_group": "Immm", "property": "orbital make-up of the electronic states", "method": {"name": "r²SCAN, with Löwdin's projections of the states", "program": "our DFT code", "known_error": "In our tests on 61 crystals, our DFT code and VASP agreed within 0.05 eV on a centre and 1 point on a share nine times in ten, but another choice of orbitals often changes a share by 10 to 60% of itself, and typically moves a centre by 0.1 eV, or by 0.3 for an early metal's d and 0.7 for a metal's p."}, "notes": ["Our DFT code projects the states on free atoms' orbitals, made orthogonal by Löwdin's method, and our own script averages over energy, so counts and shares are approximate.", "A shell's centre is the mean energy of the middle 80% of its filled states, over all its element's atoms, and its marks are the means around their 10% and 90% points. Its count includes its share of the bonds, so a formally empty shell has one too.", "In our tests against measurement (in arXiv:1505.05245 and arXiv:2007.11150), r²SCAN put the d states of Zn and Cd 1.6 to 3.2 eV too high.", "Energies are from the Fermi level, and states are counted down to −17 eV. A shell may have gaps between its marks, so its centre is a mean and needn't be a level. Weight in a distant band can pull a mark far out, and the centre too.", "Densities of states are of both spins, and are converged to about 5%, except beside narrow peaks and in dips. Those at the Fermi level are averaged over about 0.1 eV, so beside a steep edge they take in its tail.", "The rest of the states lies in shells that aren't named, such as most elements' outer s, or in no orbital, as between the atoms. Most metals' empty p shells aren't projected on, so their neighbours' counts and shares take in part of that weight.", "The empty d shell of Ba is projected on for the shares, and not for the counts.", "The d shell of Ba is wide enough to take in part of the neighbours' states, so its weight at the Fermi level can be too high.", "These states are calculated without spin–orbit coupling, which would split Ba 5p and Sn 5p."], "values": {"filled_shells": {"Ba 5p": {"electrons_per_atom": 6.0, "centre_eV": -13.94, "lower_mark_eV": -14.1, "upper_mark_eV": -13.7}, "Zn 3d": {"electrons_per_atom": 10.0, "centre_eV": -7.6, "lower_mark_eV": -7.9, "upper_mark_eV": -7.3}, "Sn 5s": {"electrons_per_atom": 1.7, "centre_eV": -7.45, "lower_mark_eV": -8.9, "upper_mark_eV": -3.6}, "Sn 5p": {"electrons_per_atom": 4.0, "centre_eV": -2.2, "lower_mark_eV": -5.6, "upper_mark_eV": -0.7}}, "states_at_the_fermi_level_per_eV_per_atom": 0.25, "mean_states_per_eV_per_atom_in_ranges_from_the_fermi_level": {"−1.5 to 0 eV": 0.49, "−0.3 to 0 eV": 0.24, "0 to 0.3 eV": 0.3, "0 to 1.5 eV": 0.38}, "shares_at_the_fermi_level_percent": {"Ba 5d": 42, "Sn 5p": 38, "Sn 5s": 1, "Zn 3d": 1, "the rest": 18}, "states_at_the_fermi_level_per_eV_per_atom_of_its_element": {"Ba 5d": 0.38, "Zn 3d": 0.005, "Sn 5s": 0.007, "Sn 5p": 0.26}}, "structure": {"cell": {"a": 4.724, "b": 4.947, "c": 27.159}, "sites": [["Ba", "2a", 0, 0, 0], ["Ba", "4j", 0.5, 0, 0.155], ["Zn", "4i", 0, 0, 0.2505], ["Zn", "4j", 0.5, 0, 0.4017], ["Sn", "4i", 0, 0, 0.4463], ["Sn", "4j", 0.5, 0, 0.3027]], "relaxed_in": "r²SCAN", "starting_structure": "a calculated one from the Alexandria database"}, "ground_state": {"method": "r²SCAN", "program": "our DFT code", "energy_above_hull_meV_per_atom": 12, "magnetic_order": "none"}, "notes_on_the_results": {"notes": ["Within 1.5 eV of the Fermi level the density of states, per eV and atom and averaged over about 0.1 eV, is highest (0.76) at −1.05 eV. It stays above half of that from −2.68 to −0.58 eV, which reaches beyond those 1.5 eV. Within 1.5 eV of the Fermi level it is lowest (0.23) at −0.05 eV."]}, "run_times": {"this_property": ["Our DFT code, r²SCAN single point with density of states, 2 runs (11 atoms, 8×8×8 k-mesh, 14×14×14 k-mesh for the density of states): 71 to 76 s each on 16 vCPUs (AMD EPYC).", "Of these, the runs added for the analysis of the shells (methods run: r²SCAN) used 19 vCPU-minutes.", "Of these, the runs added for the analysis of the Fermi level (methods run: r²SCAN) used 20 vCPU-minutes.", "A calculation may also rest on runs that weren't added for it."]}}